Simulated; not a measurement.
{"step": "Ru(cyclo[CCHCHCHCH])(Cp)* → Ru(Cp)* + cyclo[CCHCHCHCH]*", "abbreviations": {"Cp": "cyclopentadienyl, C5H5"}, "face": "Ru(0001)", "about": "Part of a network of reactions for the thermal atomic layer deposition of Ru on itself. The slab was cut from the crystal at rev-vdW-DF2's lattice (a = 2.711, c = 4.276 Å), and is 6.4 Å thick, with its lowest 50% of atoms held. In rev-vdW-DF2's tests of this slab with Cl, CO and an adatom, a finer k-mesh than the energies' moved an energy of adsorption by up to 0.01 eV (0.5%), a wider cell (where the site was the same) by 0.01 eV (0.6%), and more held layers by 0.07 eV (3.3%), where the percentages are of those energies' mean size.", "method": "Plane-wave PAW DFT in our DFT code. rev-vdW-DF2 made the structures and vibrations, from starts that learned potentials proposed, and r²SCAN+rVV10, optB88-vdW and RPBE are single points on those structures. optB88-vdW is close kin to rev-vdW-DF2, so their agreement shows little, and RPBE has no dispersion, so it binds large fragments too weakly. A star marks what is adsorbed. Each fragment is alone in its cell on a clean face, where a film that grows is crowded and rough. Energies are electronic, with no zero-point energy unless they say so. The slab is Ru100, with its lowest 50 atoms held, in a cell of 1.59 nm² by 25 Å, with a dipole correction. Its k-mesh is 2×2 shifted for structures and 3×3 shifted for energies, which are extrapolated from a Gaussian smearing of 0.2 eV. Each energy had a search for lower electronic states. rev-vdW-DF2's also tested for a magnet, and the other methods have spin only where it found one. Wavenumbers are with the slab held still, so by the reduced mass the stretch of a bond to one of its atoms is too low, by up to about half where that atom is much the lighter. Reactants and products are each at their lowest found, and apart, from runs that aren't among those timed here. Atoms count as bonded within 1.22 times the sum of their covalent radii plus 0.1 Å, and hollows of different stacking aren't told apart.", "search": "The learned potential PET-MAD began 32 scans, and refined the lowest, which it also tried at 24 other places. Another learned potential climbed from 32 copies of the lowest tops. DFT tried 2 of the lowest paths, and a lower one may exist. Moves between sites and conformers are taken to be faster than the step. One calculator jumped between all these structures, which is the likely cause of any warning on its trajectory's energy.", "known_errors": ["Against 15 barriers of small molecules on Ru, Rh, Ir and NiAl, derived from measurements (three are those of functionals that match molecular beams, one of them RPBE), the mean absolute error was 0.41 eV (46% of the mean size) in rev-vdW-DF2, 0.50 (55%) in r²SCAN+rVV10, 0.35 (39%) in optB88-vdW and 0.16 (18%) in RPBE. On average rev-vdW-DF2 put the 7 from the gas 0.56 eV (77%) too low, the 5 splittings on the surface 0.29 eV (31%) too low and the 3 recombinations 0.28 eV (22%) too high. In rev-vdW-DF2, 29 differences between them of over 0.2 eV (0.87 on average) were 58% off, and 86% had the right sign. So rev-vdW-DF2 missed our pass mark (0.2 eV and 25%, with differences under 50% off and 85% right in sign). RPBE met it. Trends between faces are barely tested. No measured case had a halogen, a precursor or a large ligand, or was on Mo or a silicide.", "In all 26 whole reactions that were checked against tabulated enthalpies (of metal halides, carbonyls and RuO₄), all four methods put the way from the gaseous precursor to the film too far uphill, by a mean 1.6 to 1.9 eV a molecule (47% to 57% of the mean size). Their spread doesn't show this error, and how it's shared among the steps is unknown.", "A random 162 steps were searched again on PET-MAD alone, about three times as hard and from another seed. In rev-vdW-DF2 its top was over 0.1 eV lower (about 14% of a typical barrier) in 24, and that much higher in 11. Only 10 of the lower ones were converged saddles that lead to the products, and those were at most 0.5 eV lower.", "As a test of the program alone, VASP made r²SCAN+rVV10 single points on the same structures for 1099 steps of smaller fragments without spin. Its barriers differed from our DFT code's by a mean 0.004 eV (0.6% of their mean size), and by at most 0.03."], "outcome": "The top is a saddle that was converged on DFT's forces, with a negative curvature along its mode. DFT relaxations from its two sides gave the structures before and after it. Those could stop at 0.05 eV/Å, so either may be a shelf and no true minimum.", "top_above_the_reactants_eV": {"rev-vdW-DF2": 0.79, "r²SCAN+rVV10": 0.83, "optB88-vdW": 0.77, "RPBE": 0.75, "range": "0.08 eV, 10% of their mean size (0.06 eV without RPBE)"}, "reaction_energy_eV": {"rev-vdW-DF2": 0.47, "r²SCAN+rVV10": 0.43, "optB88-vdW": 0.45, "RPBE": 0.3, "range": "0.17 eV, 41% of their mean size (0.04 eV without RPBE)", "signs": "agree"}, "rates": {"about": "By transition-state theory, at kT/h over the highest in free energy of the top and the two sides, with no tunnelling, diffusion or count of equivalent paths. Where two fragments meet, a constant is per site, and is to be multiplied by both coverages. The adsorbate's atoms vibrate harmonically on a rigid slab, with imaginary modes and those under 50 cm⁻¹ raised to that, which understates the entropy of what is loosely bound.", "°C": [200, 300, 400], "forward": {"rev-vdW-DF2_zero_point_change_to_the_top_eV": -0.04, "rev-vdW-DF2_prefactor_over_the_top_at_300_°C_per_s": "8.4e+12", "log10_rate_constant_per_s": {"rev-vdW-DF2": [4.9, 6.3, 7.4], "r²SCAN+rVV10": [4.5, 6.0, 7.1], "optB88-vdW": [5.1, 6.5, 7.5], "RPBE": [5.4, 6.7, 7.7], "range": [0.9, 0.7, 0.6], "range_without_RPBE": [0.6, 0.5, 0.4]}}, "backward": {"rev-vdW-DF2_zero_point_change_to_the_top_eV": -0.01, "rev-vdW-DF2_prefactor_over_the_top_at_300_°C_per_s": "1.4e+12", "log10_rate_constant_per_s": {"rev-vdW-DF2": [8.8, 9.4, 9.8], "r²SCAN+rVV10": [8.0, 8.7, 9.2], "optB88-vdW": [8.9, 9.4, 9.8], "RPBE": [7.4, 8.2, 8.8], "range": [1.5, 1.2, 1.0], "range_without_RPBE": [0.9, 0.7, 0.6]}}}, "in_rev-vdW-DF2": {"apart": {"Ru(cyclo[CCHCHCHCH])(Cp)*": "Ru to 3 Ru; C to 1 Ru (×5)", "Ru(Cp)*": "Ru to 3 Ru", "cyclo[CCHCHCHCH]*": "C to 3 Ru; C to 1 Ru (×4)"}, "along_the_path": {"before": {"eV_against_the_top_on_the_structures_mesh": -0.76, "parting_Ru1–C12_Å": 2.03, "bonded": "Ru to 3 Ru; C to 1 Ru (×4)"}, "top": {"eV_against_the_top_on_the_structures_mesh": 0.0, "parting_Ru1–C12_Å": 2.85, "bonded": "Ru to 3 Ru; C to 3 Ru; C to 1 Ru (×3)"}, "after": {"eV_against_the_top_on_the_structures_mesh": -0.05, "parting_Ru1–C12_Å": 3.28, "bonded": "Ru to 4 Ru; C to 3 Ru; C to 1 Ru (×4)"}}, "at_the_top": {"bonds_to_the_slab_Å": {"Ru1–Ru(s)": [2.4, 2.54, 2.58], "C12–Ru(s)": [2.11, 2.37, 2.47], "C13–Ru(s)": [2.11], "C15–Ru(s)": [2.42], "C19–Ru(s)": [2.12]}, "own_bonds_Å": {"Ru1–C2": 2.27, "Ru1–C4": 2.29, "C2–C4": 1.43, "Ru1–C6": 2.26, "C4–C6": 1.43, "Ru1–C8": 2.25, "C6–C8": 1.43, "Ru1–C10": 2.27, "C2–C10": 1.43, "C8–C10": 1.43, "C12–C13": 1.48, "C13–C15": 1.47, "C15–C17": 1.42, "C12–C19": 1.48, "C17–C19": 1.46}, "bader_charge_e": -0.36, "bader_charges_e": {"Ru1": 0.32, "C2": -0.1, "C4": -0.09, "C6": -0.1, "C8": -0.09, "C10": -0.09, "C12": -0.28, "C13": -0.14, "C15": -0.12, "C17": -0.1, "C19": -0.15}, "work_function_eV": {"clean": 5.29, "with_it": 4.38}, "d_band_centre_of_the_bonded_atoms_when_clean_eV": -1.46, "largest_move_of_a_slab_atom_Å": 0.2, "wavenumbers_cm-1": "63i 44 55 69 77 88 118 154 173 225 291 306 316 348 383 552 558 597 619 698 728 740 764 770 778 800 802 805 807 848 871 879 922 944 988 988 992 1031 1039 1042 1066 1100 1198 1217 1243 1294 1334 1336 1352 1400 1405 3069 3077 3095 3109 3124 3136 3144 3149 3157", "structure_Å": "Ru1 0.00 0.00 1.96; C2 -1.31 -0.54 3.73; H3 -2.06 -1.32 3.69; C4 0.05 -0.67 4.15; H5 0.53 -1.60 4.45; C6 0.68 0.60 4.03; H7 1.72 0.82 4.23; C8 -0.30 1.54 3.57; H9 -0.13 2.60 3.38; C10 -1.54 0.84 3.40; H11 -2.48 1.28 3.07; C12 1.34 -2.51 1.73; C13 0.26 -3.46 2.04; H14 -0.70 -3.17 2.47; C15 0.86 -4.78 2.28; H16 0.34 -5.61 2.75; C17 2.27 -4.63 2.30; H18 2.97 -5.36 2.71; C19 2.60 -3.23 2.05; H20 3.48 -2.74 2.49; Ru(s) -1.37 -1.06 0.05; Ru(s) 1.48 -1.07 0.19; Ru(s) 0.09 1.44 0.04; Ru(s) 0.07 -3.40 -0.07; Ru(s) 2.83 -3.37 -0.05; Ru(s) 1.45 -5.69 0.12"}}, "notes": ["Whatever has over nine atoms other than H is in a wider cell than the rest. Each energy is taken against its own cell's clean slab."], "doubts": ["Some of these results are doubtful; see the notes after them."], "notes_on_the_results": {"doubts": ["Ru(cyclo[CCHCHCHCH])(Cp)* has a ring that lies on the slab, and holds its Ru by only one carbon, so it's well on the way to splitting."]}, "run_times": ["a search for a fragment's poses with the learned potential PET-MAD (120 atoms): 621 s on 16 vCPUs (AMD EPYC).", "a search for a step's saddles with the learned potential PET-MAD (120 atoms): 976 s on 16 vCPUs (AMD EPYC).", "rev-vdW-DF2 search for a saddle and its ends in our DFT code, with the learned potential PET-MAD choosing the steps, 2 runs (120 atoms): 905 to 1,000 s each on 16 vCPUs (AMD EPYC).", "rev-vdW-DF2 relaxation of a slab in our DFT code (100 atoms): 82 s on 16 vCPUs (AMD EPYC).", "rev-vdW-DF2 single point on a slab in our DFT code, with a search for lower electronic states, 3 runs (100 to 120 atoms): 47 to 1,015 s each on 16 vCPUs (AMD EPYC).", "r²SCAN+rVV10 single point on a slab in our DFT code, with a search for lower electronic states, 2 runs (100 to 120 atoms): 266 to 348 s each on 16 vCPUs (AMD EPYC).", "optB88-vdW single point on a slab in our DFT code, with a search for lower electronic states, 2 runs (100 to 120 atoms): 78 to 101 s each on 16 vCPUs (AMD EPYC).", "RPBE single point on a slab in our DFT code, with a search for lower electronic states, 2 runs (100 to 120 atoms): 54 to 87 s each on 16 vCPUs (AMD EPYC).", "searches for saddles and their ends with a learned potential, and not DFT (120 atoms): 25 s on one shared H100.", "rev-vdW-DF2 force constants of an adsorbate by finite differences in our DFT code, 4 runs (120 atoms): 988 to 1,355 s each on 16 vCPUs (AMD EPYC)."]}